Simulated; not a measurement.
{"property": "capture of carriers at a defect's level", "host": "α-quartz SiO₂", "formula": "SiO2", "space_group": "P3_221", "defect": "Zr on a site of Si next to a vacancy of O", "symbol": "Zr_Si–v_O", "level": "(+2/+1)", "method": "Every value is calculated by DFT, and not measured, in our plane-wave PAW DFT code. Each is under its method's name: the screened hybrid HSE06; DD-r²SCAN, which is r²SCAN with a share of 1/ε∞ = 0.417 of unscreened exact exchange; the middle-range hybrid HISS; or plain r²SCAN, whose gap is too narrow. The cell has 144 sites, on r²SCAN's lattice, with one mean-value k-point and smooth cutoffs centred on 510 eV (HSE06 and HISS) and 540 eV (DD-r²SCAN and r²SCAN). Each charge's start came from a search of many sites, shapes and spins in r²SCAN and HSE06, on an earlier build. HSE06 relaxed those starts. To find two states that a downhill path joins, one charge's structure is then given the other charge and relaxed. Each method relaxed both states at those spins, and followed each along the line through the minima, with closed shells kept unpolarised. Lower electronic states were searched for at both minima's structures, and not at the other points. The points take a looser SCF tolerance than the default, which moved a test's energy by under 0.2 meV. Where the carrier leaves its orbital on the defect, the difference of the two curves is extended as a straight line. Levels have Kumagai and Oba's correction (Phys. Rev. B 89, 195205), and count from that method's own band edges. The ions beyond the cell are added, as a second vibration that a point charge displaces, to the relaxation energies, Huang–Rhys factors, light, barriers and cross-sections. Cross-sections follow Alkauskas, Yan and Van de Walle (Phys. Rev. B 90, 075202), on each method's anharmonic curves. All take HSE06's electron–phonon coupling with the bands within 26 meV of the edge, uncorrected for the cell's charge, and a point charge's Sommerfeld factor at HSE06's harmonic mean mass. That analysis is by our own code. There is no spin–orbit coupling, dispersion term, vibrational entropy or narrowing of the gap by vibrations.", "lab_check": {"result": "This kind missed most of the marks that were set before it was compared with measurements. Only its levels passed. The figures are HSE06's, mostly for Si, Ge and GaN, and no gate oxide or silicon nitride was checked.", "levels": "Passed in HSE06 and DD-r²SCAN, and missed in the other two. 55 of 57 were found, and missed by 0.13 eV on average (10% of the gap), and by up to 0.67. DD-r²SCAN's missed by 0.13, HISS's by 0.18 and r²SCAN's by 0.28. Differences within a host missed by 0.14 eV, which is 90% of their mean size, though those over 0.2 eV had the right sign in 93% of pairs. The only three in oxides (Ga₂O₃ and ZnO) were all about 0.4 eV too shallow (34 to 71% of their depth). HSE06's gaps of GaN and AlN are 8% too narrow, and the other hybrids' 5 to 16% too wide. Oxides' gaps may be further off.", "relaxation_energies": "Missed. 20 were too large by 0.17 eV on average (53% of the measured mean), as an offset and not a factor, and the other hybrids' were larger still. In GaN about 0.07 eV of that comes from how the measured ones are defined. Changes within a host were good to 28%, and those over 0.1 eV had the right sign in 96% of pairs. Ten phonon energies were 37% too low, largely as they leave out the ions beyond the cell.", "light": "Missed. All 16 energies were too low, by 0.45 eV on average (17%; DD-r²SCAN's missed by 12% and HISS's by 11%) and by up to 1.3 in ZnO, though changes over 0.2 eV within a host all had the right sign. Ten widths in GaN were within 11% on average, but their order was unreliable.", "cross_sections": "Missed badly. 30 of 44 got a value. The 16 that release under three times their relaxation energy were off by a median factor of 10, and by up to 10⁵. The other 14 were off by a median factor of about 6,000, and by up to 10¹⁰ or more, nearly all too low, as were all 7 at attractive centres.", "barriers": "Missed. The cross-sections' own had a value for only 11, which missed by 0.02 eV on average, or as much as their size. Of the 16 classical barriers on the curves, 8 were under 0.1 eV, and the rest were 0.12 to 2.3 eV. So a high barrier or a small cross-section here doesn't show that the real capture is slow."}, "known_error": "A random sample, of 69 levels of 25 defects, was repeated in HSE06 in a cell about twice as large, at one k-point. In gaps over 2 eV the levels moved by 0.3% of the gap on average, the relaxation energies by 1.5% of their mean and the barriers by 5% of theirs. In narrower gaps those were 1.3%, 7% and 27%, the last mostly in a few cases. Cross-sections typically moved under twofold, but at worst by over 10⁵ (in Ge). By the later, fuller set of those repeats, about one in nine distances between the minima, and one in seven Huang–Rhys factors, moved by 10% or more. Searching 26 crossings in all coordinates changed their barriers by about 20% of their mean, and lowered 5 by over 0.1 eV. In a small cell, VASP's HSE06 repeated 172 sums of the two relaxation energies to 0.3% of their mean in the wider gaps, and to 0.5% in the narrower. In one more it ended in another electronic state, and was 55% higher. A barrier that rests on an extended curve is rough. Searching 61 defects again, with three times the random moves, found a lower state at 7 of their 183 stable charges (4%).", "definitions": "Q is the mass-weighted distance along the straight line from the higher charge's minimum (x = 0) to the lower's (x = 1). A charge's relaxation energy is its energy at the other's structure above its own minimum. Its phonon energy is from the cell's curvature along Q about that minimum, and its Huang–Rhys factor counts the phonons in its relaxation. A barrier on the curves is the least classical energy at which the two states meet, with the carrier at its band's edge. Tunnelling or a crossing off the line can make a real activation energy far lower, and a repulsive centre's field adds to it. Marcus's is (released − λ)²/4λ, for the mean relaxation energy λ, where the two are within twofold. A capture is inverted if it releases more than the final charge's relaxation energy. Light's energies are vertical ones, between the level and that band's edge. They're given where they lie in the gap and both charges keep the carrier on the defect, and don't show that it glows. A width is at half height, for a Gaussian. It takes one vibration along the line for all those in the cell, and so is narrower than they would give wherever soft and stiff ones both take part. A cross-section is for direct capture by many phonons alone, into one final structure, and is the coefficient over √(3kT/m), with the density-of-states mass. It leaves out capture through excited or hydrogen-like states, other vibrations, Auger capture and light, so a real one can be far larger. The carrier is taken to be in its band, though many oxides trap holes by themselves. A host's atom between the sites, with an empty site beside it, has sometimes just swung aside by about 1 Å, with its bonds whole. A small v is a vacancy.", "notes_with_values_in_HSE06_unless_they_name_another_method": ["Some of these results are doubtful; see the notes after them."], "band_gap_eV": {"HSE06": 7.82, "DD-r²SCAN": 10.58, "HISS": 8.97, "r²SCAN": 6.61}, "level_above_valence_band_eV": {"HSE06": 3.28, "DD-r²SCAN": 4.84, "HISS": 3.98, "r²SCAN": 2.35}, "distance_between_the_minima_u½Å": {"HSE06": 8.56, "DD-r²SCAN": 9.21, "HISS": 9.04, "r²SCAN": 8.28}, "longest_move_of_an_atom_Å": {"HSE06": 1.16, "DD-r²SCAN": 1.18, "HISS": 1.17, "r²SCAN": 1.14}, "part_of_each_relaxation_energy_from_ions_beyond_the_cell_eV": 0.33, "states": [{"charge": 2, "net_spin_μB": 0, "structure_in_HSE06": "One Si lies between the sites, with 4 O at 1.59 to 1.78 Å. One Zr lies 0.42 Å from a 4-fold site of Si, with 3 O at 1.86 to 1.88 Å. A 4-fold site of Si is empty, 1.39 Å from the Si and 2.74 Å from the Zr. A 2-fold site of O is empty, 3.00 Å from the Si and 1.22 Å from the Zr. The two empty sites are 1.62 Å apart. Those two atoms are 4.12 Å apart.", "relaxation_energy_eV": {"HSE06": 3.64, "DD-r²SCAN": 3.94, "HISS": 3.91, "r²SCAN": 3.35}, "phonon_energy_meV": {"HSE06": 55, "DD-r²SCAN": 55, "HISS": 55, "r²SCAN": 55}, "Huang_Rhys_factor": {"HSE06": 63.0, "DD-r²SCAN": 68.0, "HISS": 68.0, "r²SCAN": 58.0}}, {"charge": 1, "net_spin_μB": 1, "structure_in_HSE06": "One Zr lies 0.35 Å from a 4-fold site of Si, with 3 O at 1.89 Å. A 2-fold site of O is empty, 1.31 Å from the Zr.", "relaxation_energy_eV": {"HSE06": 1.54, "DD-r²SCAN": 1.47, "HISS": 1.5, "r²SCAN": 1.56}, "phonon_energy_meV": {"HSE06": 32, "DD-r²SCAN": 31, "HISS": 31, "r²SCAN": 33}, "Huang_Rhys_factor": {"HSE06": 40.0, "DD-r²SCAN": 40.0, "HISS": 40.0, "r²SCAN": 40.0}}], "electron_capture": {"reaction": "Zr_Si–v_O(+2) + e⁻ → Zr_Si–v_O(+1)", "centre": "attractive", "energy_released_eV": {"HSE06": 4.54, "DD-r²SCAN": 5.74, "HISS": 4.99, "r²SCAN": 4.26}, "barrier_on_the_curves_eV": {"HSE06": "not found, as the level stops moving", "DD-r²SCAN": "not found, as the level stops moving", "HISS": "not found, as the level stops moving", "r²SCAN": "over 2.5"}, "emitted_light_eV": {"HSE06": 2.99, "DD-r²SCAN": 4.27, "HISS": 3.5, "r²SCAN": 2.7}, "its_width_at_0_K_eV": {"HSE06": 0.49, "DD-r²SCAN": 0.49, "HISS": 0.49, "r²SCAN": 0.49}, "absorbed_light_that_frees_the_carrier_eV": {"DD-r²SCAN": 9.68, "HISS": 8.91}, "doubts_on_the_cross_section": "An attractive centre often captures much faster through its hydrogen-like states.", "direct_multiphonon_cross_section_at_300_K_cm²": {"r²SCAN": "under 1e-24"}, "in_HSE06": {"coupling_eV_per_u½Å": 0.072, "coupling_taken_at": "Zr_Si–v_O(+1)", "Sommerfeld_factor_at_300_K": 51.0}}, "hole_capture": {"reaction": "Zr_Si–v_O(+1) + h⁺ → Zr_Si–v_O(+2)", "centre": "repulsive", "energy_released_eV": {"HSE06": 3.28, "DD-r²SCAN": 4.84, "HISS": 3.98, "r²SCAN": 2.35}, "barrier_on_the_curves_eV": {"HSE06": 0.03, "HISS": 0.0}, "emitted_light_eV": {"DD-r²SCAN": 0.9, "HISS": 0.07}, "its_width_at_0_K_eV": {"DD-r²SCAN": 0.65}, "absorbed_light_that_frees_the_carrier_eV": {"HSE06": 4.83, "DD-r²SCAN": 6.31, "HISS": 5.48, "r²SCAN": 3.9}, "doubts_on_the_cross_section": "A point charge overstates the repulsion of so heavy or weakly screened a carrier.", "direct_multiphonon_cross_section_at_300_K_cm²": {"HSE06": "under 1e-24", "DD-r²SCAN": "under 1e-24", "HISS": "under 1e-24", "r²SCAN": "under 1e-24"}, "in_HSE06": {"coupling_eV_per_u½Å": 0.001, "coupling_taken_at": "Zr_Si–v_O(+2)", "Sommerfeld_factor_at_300_K": 4.2e-10}}, "agreement_between_methods": {"the_level_lies": {"in the gap's lower half": "HSE06, DD-r²SCAN, HISS and r²SCAN"}, "the_electron's_capture_is": {"inverted": "HSE06, DD-r²SCAN, HISS and r²SCAN"}, "the_hole's_capture_is": {"not inverted": "HSE06 and r²SCAN", "inverted": "DD-r²SCAN and HISS"}, "range_of_λ_among_the_hybrids_as_percent_of_its_mean": 4}, "atoms_in_HSE06": {"orbital_that_takes_the_carrier": "By Löwdin's projections at x = 0.5 and one k-point, which can make like atoms differ, it has 62% on Zr1 (mostly d) and 16% on Si1 (mostly p), and 0% on the half of the atoms that is furthest from the defect.", "bonds_and_near_distances_that_change_most_Å_from_+2_to_+1": ["Si1–O4 1.784 → 3.357", "Si1–Zr1 4.123 → 3.033", "O4–Si3 1.796 → 1.619", "O4–Si2 1.787 → 1.617", "O9–Si4 1.647 → 1.611", "O5–Zr1 1.859 → 1.888", "Si2–O8 1.584 → 1.613"], "shortest_distances_between_a_vacancy's_neighbours_Å": ["Si–Zr 4.12 → 3.03 (3.06 in the perfect crystal)"], "columns": "atom | place at x = 0, in Å from the defect's middle | move to x = 1, in Å | moments at x = 0 and 1, in μB | Bader charges likewise", "nearest_atoms": ["Zr1 | -1.55 0.30 -1.24 | -0.12 0.02 0.05 | 0.00 0.33 | 2.66 2.54", "Si1 | 1.50 -0.52 1.41 | -0.80 0.34 -0.77 | 0.00 0.39 | 3.32 2.66", "O1 | 2.15 -0.43 -0.03 | -0.13 0.02 -0.17 | 0.00 0.07 | -1.68 -1.67", "O2 | 0.29 -1.55 1.36 | -0.34 0.04 -0.29 | 0.00 0.08 | -1.67 -1.66", "O3 | 0.89 0.89 1.86 | -0.19 0.06 -0.11 | 0.00 0.06 | -1.67 -1.67", "O4 | 2.77 -0.88 2.62 | 0.27 -0.11 0.30 | 0.00 0.00 | -1.69 -1.68", "O5 | -2.42 1.72 -2.06 | 0.00 0.11 0.03 | 0.00 0.01 | -1.41 -1.45", "O6 | -1.73 -1.06 -2.53 | 0.05 0.05 0.00 | 0.00 0.00 | -1.42 -1.45", "O7 | -2.85 -0.24 0.01 | -0.09 -0.07 0.04 | 0.00 0.00 | -1.42 -1.44", "Si2 | 3.96 -2.14 2.19 | 0.03 -0.01 0.10 | 0.00 0.00 | 3.33 3.35", "Si3 | 2.92 0.16 4.08 | 0.09 -0.07 0.04 | 0.00 0.00 | 3.33 3.35", "O8 | 4.97 -1.40 1.21 | -0.04 -0.11 -0.07 | 0.00 0.00 | -1.67 -1.67", "O9 | 4.68 -2.75 3.47 | 0.22 -0.03 -0.01 | 0.00 0.00 | -1.67 -1.67", "Si4 | 5.33 -4.13 4.10 | 0.09 -0.02 0.02 | 0.00 0.00 | 3.35 3.35"]}, "curves_in_HSE06": {"columns": "x | Q in u½Å | the cell's energy in eV above its own minimum, of Zr_Si–v_O(+2) | of Zr_Si–v_O(+1). Brackets mark a point that the curve leaves out, as one charge's electrons are changing their state there or before it, and a dash one that wasn't obtained.", "points": ["-0.25 | -2.14 | 2.675 | 4.260", "-0.20 | -1.72 | 1.461 | 2.983", "-0.14 | -1.24 | 0.633 | 2.078", "-0.10 | -0.89 | 0.287 | 1.671", "0.00 | 0.00 | 0.000 | 1.212", "0.10 | 0.86 | 0.149 | 1.163", "0.20 | 1.71 | 0.463 | 1.237", "0.30 | 2.57 | 0.823 | 1.297", "0.40 | 3.42 | 1.171 | 1.273", "0.50 | 4.28 | 1.490 | 1.137", "0.60 | 5.13 | 1.786 | 0.898", "0.70 | 5.99 | 2.084 | 0.600", "0.80 | 6.84 | 2.416 | 0.307", "0.90 | 7.70 | 2.816 | 0.086", "1.00 | 8.56 | 3.309 | 0.000", "1.13 | 9.67 | 4.112 | 0.177", "1.24 | 10.59 | 4.898 | 0.618", "1.35 | 11.56 | (5.885) | 1.409", "1.47 | 12.58 | (7.138) | 2.603"]}, "host_crystal": {"primitive_cell_Å": ["4.9192 0.0000 0.0000", "-2.4596 4.2602 0.0000", "0.0000 0.0000 5.4160"], "supercell_matrix": [[-2, 1, 0], [-2, -3, 0], [2, 1, 2]], "nearest_image_Å": 13, "means_over_directions_in_r²SCAN": {"optical_permittivity": 2.4, "static_permittivity": 4.5, "mean_longitudinal_optical_phonon_meV": 124}, "masses_of_one_band_and_valley_in_HSE06": {"electron": {"density_of_states": 0.49, "harmonic_mean": 0.49}, "hole": {"density_of_states": 4.2, "harmonic_mean": 3.0}}}, "notes_on_the_results": {"notes_with_values_in_HSE06_unless_they_name_another_method": ["This Zr_Si–v_O(+2) lies 0.65 eV above the lowest that was found at that charge, and so is metastable. The level between the two charges' lowest states is at 3.93 eV from the valence band's edge.", "Zr_Si–v_O(+1) is never the lowest charge (a negative U), by at least 0.61 eV: +2 and 0 are equal at 3.32 eV from the valence band's edge.", "In HSE06, DD-r²SCAN and HISS the level stops moving along the line before it reaches the conduction band. An excited state, which an extended curve may follow, or other motions could still take it there, so this doesn't show that electrons are captured slowly.", "In HSE06, DD-r²SCAN, HISS and r²SCAN a curve has a hump between the minima, so the straight line is a poor path, and its barriers, phonon energies and cross-sections may be far off.", "In r²SCAN the bound on the electron's barrier holds only on this straight line. Two parabolas with the mean relaxation energy would cross at under half that height, so a bent path may be far lower.", "A level that involves a strongly relaxed state can depend on the cell. "]}, "run_times": ["HSE06 relaxation and search for lower electronic states in our DFT code, 3 runs (143 atoms): 132 to 693 s each on 32 vCPUs (AMD EPYC, Intel Xeon).", "HSE06 relaxation and search for lower electronic states in our DFT code (143 atoms): 19 s on one H100.", "HSE06 in our DFT code: both charges' relaxations, the points of both curves, and the searches for lower electronic states (143 atoms): 154 s on one H100.", "HSE06 relaxation of the perfect supercell, and band edges in the primitive cell, in our DFT code (144 atoms): 15 s on one H200.", "HSE06 electron–phonon couplings with the band edges in our DFT code (143 atoms): 109 s on one H100.", "DD-r²SCAN in our DFT code: both charges' relaxations, the points of both curves, and the searches for lower electronic states (143 atoms): 217 s on one H100.", "DD-r²SCAN relaxation of the perfect supercell, and band edges in the primitive cell, in our DFT code (144 atoms): 14 s on one H200.", "HISS in our DFT code: both charges' relaxations, the points of both curves, and the searches for lower electronic states (143 atoms): 211 s on one H100.", "HISS relaxation of the perfect supercell, and band edges in the primitive cell, in our DFT code (144 atoms): 24 s on one H200.", "r²SCAN in our DFT code: both charges' relaxations, the points of both curves, and the searches for lower electronic states (143 atoms): 867 s on 32 vCPUs (AMD EPYC 9755).", "r²SCAN relaxation of the perfect supercell, and band edges in the primitive cell, in our DFT code (144 atoms): 10 s on 32 vCPUs (AMD EPYC)."]}